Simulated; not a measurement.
{"step": "SiH3Cl* → SiH3* + Cl*", "covered_by": "CH2CHCH2*, 2 in the cell, or 1.7 a nm²", "face": "NiSi(111)", "about": "Part of a network of reactions for the thermal atomic layer deposition of NiSi on itself. The slab was cut from the crystal at rev-vdW-DF2's lattice (a = 5.156, b = 3.364, c = 5.600 Å), and is 8.2 Å thick, with its lowest 57% of atoms held and Ni and Si outermost. In rev-vdW-DF2 it had the lowest surface energy, by only 1 to 3%, of 39 endings of 9 low-index faces that aren't polar, each in its smallest cell, at chemical potentials midway between those of the film's equilibria with its two neighbouring solids. In rev-vdW-DF2's tests of this slab with Cl, CO and an adatom, a finer k-mesh than the energies' moved an energy of adsorption by up to 0.01 eV (0.8%), a wider cell (where the site was the same) by 0.009 eV (0.7%), and more held layers by 0.03 eV (2.3%), where the percentages are of those energies' mean size.", "method": "Plane-wave PAW DFT in our DFT code. rev-vdW-DF2 made the structures and vibrations, from starts that learned potentials proposed, and r²SCAN+rVV10, optB88-vdW and RPBE are single points on those structures. optB88-vdW is close kin to rev-vdW-DF2, so their agreement shows little. RPBE has no dispersion, so it binds large fragments too weakly, to the slab and to each other. A star marks what is adsorbed. Energies are electronic, with no zero-point energy unless they say so. PET-MAD ran with D3 dispersion. The slab is Ni42Si48, with its lowest 51 atoms held, in a cell of 1.16 nm² by 25 Å, with a dipole correction. Its k-mesh is 2×2 shifted for structures and 3×3 shifted for energies, which are extrapolated from a Gaussian smearing of 0.2 eV. Each energy had a search for lower electronic states. rev-vdW-DF2's also tested for a magnet, and the other methods have spin only where it found one. In a bond or a structure the slab's atoms are marked (s) and the layer's (l), and z is from the slab's highest atom under the layer alone. Atoms count as bonded within 1.22 times the sum of their covalent radii plus 0.1 Å, and hollows of different stacking aren't told apart. Wavenumbers are with the slab held still, so by the reduced mass the stretch of a bond to one of its atoms is too low, by up to about half where that atom is much the lighter. The layer is held still too, so the stretch of a heavy atom's bond to one of its light atoms can be several times too low. The layer's copies are spectators, and whatever the equation names is added to them. Every structure has that same count, which stay whole on the slab but are arranged anew, and its energy is taken against the layer alone, as its own search arranged it, which needn't be the lowest way. What is added can squeeze the spectators into the rest of a small cell, which can cost more than on a wide face at this coverage. Only a metal atom that is added, bare or in a complex, may bond to spectators, and not if one of its ligands is their like. Any other bond to one counts as another species, and so as another step. Whether such a layer would form, or last at a process's temperature, isn't tested here. Each reactant and product is at its lowest found, in a cell of its own with the whole layer. But SiH3Cl* was sought by landing the free molecule, so a lower form may lie behind a barrier. A path may pass through such a form, and the values still count from the given one.", "the_layer_alone_in_rev-vdW-DF2": {"copies_by_their_bonds": {"C to 1 Si (×3)": 2}}, "search": "The learned potential PET-MAD began 18 scans and 40 guesses with the bonds half made, tried tops in 112 further arrangements of the spectators, and refined the lowest. A further search put DFT's top on the clean face among the spectators. DFT tried only the lowest few paths, and a lower one may exist. Moves between sites, of the spectators too, are taken to be faster than the step.", "known_errors": ["Against 15 barriers of small molecules on Ru, Rh, Ir and NiAl, derived from measurements (three are those of functionals that match molecular beams, one of them RPBE), the mean absolute error was 0.41 eV (46% of the mean size) in rev-vdW-DF2, 0.50 (55%) in r²SCAN+rVV10, 0.35 (39%) in optB88-vdW and 0.16 (18%) in RPBE. On average rev-vdW-DF2 put the 7 from the gas 0.56 eV (77%) too low, the 5 splittings on the surface 0.29 eV (31%) too low and the 3 recombinations 0.28 eV (22%) too high. In rev-vdW-DF2, 29 differences between them of over 0.2 eV (0.87 on average) were 58% off, and 86% had the right sign. So rev-vdW-DF2 missed our pass mark (0.2 eV and 25%, with differences under 50% off and 85% right in sign). RPBE met it. Trends between faces are barely tested. No measured case had a halogen, a precursor or a large ligand, or was on Mo or a silicide.", "That check is of clean faces. Among spectators only two values were checked, water's binding among O on Ru and CO's barrier to burning among O on Rh (with 0.44 of a layer, against the measured 0.5), and the mean absolute error was 0.18 eV (20% of the mean size) in rev-vdW-DF2, 0.33 (37%) in r²SCAN+rVV10, 0.18 (21%) in optB88-vdW and 0.27 (30%) in RPBE. These are too few for a pass.", "A lower arrangement may exist. A fragment that is no step's reactant has seldom had such a start.", "Of 161 random states and tops on covered faces, a search twice as long from another seed found one lower by over 0.1 eV for 29 (18%), by 1.12 eV at most, and only a higher one for 25. It found one for 1 of the 2 that had none.", "In 14 random cases with no spin in the narrower cells, VASP's r²SCAN+rVV10 gave the saddles' heights over their two ends within 0.008 eV of this program's on average (1.0% of their mean size), and 0.04 eV at worst."], "outcome": "The top is a saddle that was converged on DFT's forces, with a negative curvature along its mode. DFT relaxations from its two sides gave the structures before and after it. Those could stop at 0.05 eV/Å, so either may be a shelf and no true minimum.", "top_above_the_reactants_eV": {"covered": {"rev-vdW-DF2": 0.19, "r²SCAN+rVV10": 0.19, "optB88-vdW": 0.21, "RPBE": 0.28, "range": "0.09 eV, 41% of their mean size (0.02 eV without RPBE)"}, "clean": {"r²SCAN+rVV10": 0.44, "optB88-vdW": 0.55, "RPBE": 0.61}}, "top_above_the_free_molecule_eV": {"covered": {"rev-vdW-DF2": -0.33, "r²SCAN+rVV10": -0.43, "optB88-vdW": -0.23, "RPBE": 0.51, "range": "0.94 eV, 251% of their mean size (0.20 eV without RPBE)", "signs": "differ, but only by RPBE's"}, "clean": {"r²SCAN+rVV10": 0.08, "optB88-vdW": 0.14, "RPBE": 0.79}}, "top_above_the_products_eV": {"covered": {"rev-vdW-DF2": 1.42, "r²SCAN+rVV10": 1.51, "optB88-vdW": 1.58, "RPBE": 1.6, "range": "0.18 eV, 12% of their mean size (0.16 eV without RPBE)"}, "clean": {"r²SCAN+rVV10": 1.97, "optB88-vdW": 1.85, "RPBE": 1.88}}, "reaction_energy_eV": {"covered": {"rev-vdW-DF2": -1.24, "r²SCAN+rVV10": -1.32, "optB88-vdW": -1.36, "RPBE": -1.32, "range": "0.12 eV, 9% of their mean size (0.12 eV without RPBE)", "signs": "agree"}, "clean": {"rev-vdW-DF2": -1.33, "r²SCAN+rVV10": -1.53, "optB88-vdW": -1.3, "RPBE": -1.27}}, "rise_of_the_top_from_the_clean_face_eV": {"r²SCAN+rVV10": -0.51, "optB88-vdW": -0.37, "RPBE": -0.28, "signs": "agree"}, "entrance": "PET-MAD pressed the molecule through the layer onto the slab and lifted it off in several ways, and DFT relaxed only the highest point of the lowest one or two, with the height of its centre held and springs that keep its bonds from stretching far, which can raise it. A point whose layer then moved by over 0.8 Å is passed over, so the easiest way in may be lower. It lay 4.0 Å from the slab, and at -0.20 eV against the free molecule in rev-vdW-DF2. So no clear barrier over the gas was seen, but the potential may hide one further in.", "rates": {"about": "By transition-state theory, at kT/h over the highest in free energy of the top and the two sides, with no tunnelling, diffusion or count of equivalent paths. Where two fragments meet, a constant is per site, and is to be multiplied by both coverages. The adsorbate's atoms vibrate harmonically on a rigid slab, with imaginary modes and those under 50 cm⁻¹ raised to that, which understates the entropy of what is loosely bound. They leave out the layer's own vibrations and the entropy of its arrangements.", "°C": [200, 300, 400], "forward": {"rev-vdW-DF2_zero_point_change_to_the_top_eV": -0.02, "rev-vdW-DF2_prefactor_over_the_top_at_300_°C_per_s": "9.6e+11", "log10_rate_constant_per_s": {"rev-vdW-DF2": [10.2, 10.5, 10.8], "r²SCAN+rVV10": [10.1, 10.5, 10.7], "optB88-vdW": [9.9, 10.3, 10.6], "RPBE": [9.2, 9.7, 10.0], "range": [1.0, 0.8, 0.8], "range_without_RPBE": [0.3, 0.2, 0.2]}}, "backward": {"rev-vdW-DF2_zero_point_change_to_the_top_eV": -0.02, "rev-vdW-DF2_prefactor_over_the_top_at_300_°C_per_s": "2.4e+11", "log10_rate_constant_per_s": {"rev-vdW-DF2": [-3.5, -1.0, 0.9], "r²SCAN+rVV10": [-4.5, -1.8, 0.2], "optB88-vdW": [-5.2, -2.3, -0.3], "RPBE": [-5.5, -2.6, -0.5], "range": [2.0, 1.6, 1.4], "range_without_RPBE": [1.7, 1.3, 1.2]}}, "from_the_gas": {"about": "Of an ideal gas that is trapped at every collision, and then either leaves or takes this step, on 15 sites a nm². It assumes a free way to where the path begins, which may be a ready hole in the layer, so the real chance may be orders of magnitude lower.", "collisions_per_site_and_s_at_10_Pa": [9900.0, 9000.0, 8300.0], "log10_chance_per_collision_if_the_way_in_is_free": {"rev-vdW-DF2": [-0.9, -1.3, -1.7], "r²SCAN+rVV10": [-0.2, -0.5, -0.9], "optB88-vdW": [-1.8, -2.2, -2.4], "RPBE": [-9.7, -8.7, -7.9], "range": [9.5, 8.2, 7.0], "range_without_RPBE": [1.6, 1.7, 1.5]}}}, "in_rev-vdW-DF2": {"apart": {"SiH3Cl*": "Si to 1 Ni and 1 Si; H to 1 Ni", "Cl*": "Cl to 1 Si", "SiH3*": "Si to 1 Si"}, "along_the_path": {"before": {"eV_against_the_top_on_the_structures_mesh": -0.2, "parting_Si1–Cl5_Å": 2.13, "bonded": "Si to 1 Ni and 1 Si; H to 1 Ni"}, "top": {"eV_against_the_top_on_the_structures_mesh": 0.0, "parting_Si1–Cl5_Å": 2.38, "bonded": "Si to 1 Ni and 1 Si; H to 1 Ni; Cl to 1 Si"}, "after": {"eV_against_the_top_on_the_structures_mesh": -0.84, "parting_Si1–Cl5_Å": 3.46, "bonded": "Si to 1 Ni and 1 Si; H to 1 Ni; Cl to 1 Si"}}, "at_the_top": {"bonds_to_the_slab_Å": {"Si1–Si(s)": [2.36], "Si1–Ni(s)": [2.42], "H4–Ni(s)": [1.57], "Cl5–Si(s)": [2.58]}, "own_bonds_Å": {"Si1–H2": 1.49, "Si1–H3": 1.54, "Si1–H4": 1.73, "Si1–Cl5": 2.38}, "bader_charge_e": -0.3, "bader_charges_e": {"Si1": 2.0, "H2": -0.63, "H3": -0.6, "H4": -0.41, "Cl5": -0.67}, "work_function_eV": {"the_layer_alone": 4.2, "with_it": 4.4}, "wavenumbers_cm-1": "61i 72 139 171 200 283 421 607 625 774 821 1036 1603 1748 2138", "to_the_nearest_spectators_Å": ["H4–H(l) 2.29", "Cl5–H(l) 2.55"]}}, "notes": ["SiH3Cl* is bound differently on the clean face (no bond to the slab), so the two faces' values are of unlike states.", "The two faces' tops are bound in unlike ways, so their difference includes a change of path.", "In RPBE the reactant lies above the free molecule at this structure, so barriers and rates from that state mean little there."], "run_times": ["a search for a fragment's layers with the learned potential PET-MAD (154 atoms): 4,420 s on 16 vCPUs (AMD EPYC).", "anneals by molecular dynamics, and relaxations with a learned potential, and not DFT (106 atoms): 54 s on one shared H100.", "relaxations with a learned potential, and not DFT (106 atoms): 1 s on one shared H100.", "rev-vdW-DF2 relaxation of a slab in our DFT code, 3 runs (106 atoms): 80 to 127 s each on 16 vCPUs (AMD EPYC, Intel Xeon).", "rev-vdW-DF2 single point on a slab in our DFT code, with a search for lower electronic states, 4 runs (106 to 111 atoms): 37 to 706 s each on 16 vCPUs (AMD EPYC, Intel Xeon).", "a search for a fragment's poses with the learned potential PET-MAD (95 atoms): 294 s on 16 vCPUs (AMD EPYC).", "a search for a step's saddles with the learned potential PET-MAD, 3 runs (95 to 111 atoms): 1,185 to 2,672 s each on 16 vCPUs (AMD EPYC).", "a search for a fragment's poses among spectators with the learned potential PET-MAD (111 atoms): 1,330 s on 16 vCPUs (Intel Xeon).", "rev-vdW-DF2 search for a saddle and its ends in our DFT code, with the learned potential PET-MAD choosing the steps, 2 runs (111 atoms): 511 to 811 s each on 16 vCPUs (AMD EPYC, Intel Xeon).", "r²SCAN+rVV10 single point on a slab in our DFT code, with a search for lower electronic states, 2 runs (106 to 111 atoms): 132 to 218 s each on 16 vCPUs (AMD EPYC, Intel Xeon).", "optB88-vdW single point on a slab in our DFT code, with a search for lower electronic states, 2 runs (106 to 111 atoms): 78 to 150 s each on 16 vCPUs (AMD EPYC, Intel Xeon).", "RPBE single point on a slab in our DFT code, with a search for lower electronic states, 2 runs (106 to 111 atoms): 63 to 70 s each on 16 vCPUs (AMD EPYC, Intel Xeon).", "rev-vdW-DF2 force constants of an adsorbate by finite differences in our DFT code (111 atoms): 955 s on 16 vCPUs (Intel Xeon)."]}